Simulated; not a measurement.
{"film": "amorphous silicon oxycarbide with 9% C and no H", "guest": "Y", "method": "Plane-wave PAW DFT in our DFT code, at Γ, in fixed periodic cells with one added atom of the guest. Many starts were proposed by a learned potential, and r²SCAN found every structure here, with a cutoff of 330 eV, coarse grids and a held total spin. Energies are single points at those structures, with a free spin and the program's search for lower electronic states, in r²SCAN, r²SCAN+rVV10 and PBEsol at 570 eV, and in HSE06 and DD-PBE0 at 510 eV. (The cutoffs are smooth, and the program's warnings quote their upper ends, 10% higher.) Another method may prefer another site, spin or path than r²SCAN's. DD-PBE0 is PBE0 with 1/ε∞ of exact exchange, here 0.39. A full shell with a wide gap was tested for a magnetic state only in r²SCAN. There is no spin–orbit coupling, and no thermal or zero-point term. A cell's highest filled and lowest empty Kohn–Sham levels are given where they lie at the guest, shifted for its images, which can put them outside the gap.", "cells": "The film is modelled by 5 periodic cells, with no surface, which were chosen from 12 for a low energy and a wide gap. Each was built from chosen groups, with no dangling bond, by Wooten, Winer and Weaire's bond switching on our own rough springs, at a chosen 2.3 g/cm³, so its chemistry is assumed, and a deposited film has more defects. The learned potential PET-MAD-S 1.6 then relaxed each, with or without a brief anneal, and kept whichever of 50 or more local disturbances lowered it, and r²SCAN+rVV10 relaxed it to zero stress. This record uses 3 of them.", "check_against_measurements": "We found no measured energy of solution or charge level to check these against. Ten ions' bonds in silica, two silicate glasses and As₂Se₃ were a mean of 3.7% from those in X-ray absorption, and mostly too long, which missed our mark of 3%. The measured ions have compensating charges nearby, which these lack, and six are in a glass of another composition.", "known_errors": "Cells scatter by a median 0.14 eV, and in 10 trials another seed's first search moved the stablest energy by a mean of 0.15 eV (each about 6% of a typical one), and at worst by 0.65 eV. In cells four times as large, 9 energies at charge +1 moved by a mean of 0.02 eV (about 1%), 16 at +2 by 0.10 eV (2%), and 10 at higher charges by 0.25 eV (5%), and at worst by 0.53 eV. About a tenth of charged sites have a potential that is centred away from the guest, and can be further off. VASP's r²SCAN, at the same structures, differed from 21 energies of solution by a mean of 0.04 eV (1.5%). A search twice as hard found a site over 0.1 eV lower for 16 of 81 charges, and ended that much higher for 3. Real films have rarer and deeper sites, and other defects, than a few small cells do, and their density may differ.", "film_alone": {"atoms_in_a_cell": {"Si": 42, "C": 10, "O": 64}, "density_g_per_cm3": 2.38, "r²SCAN_permittivity_at_Γ_as_a_median_of_three_cells": {"static": 4.67, "optical": 2.57}, "gap_at_Γ_eV": {"r²SCAN": 5.34, "r²SCAN+rVV10": 5.29, "PBEsol": 4.69, "HSE06": 6.15, "DD-PBE0": 8.11}}, "definitions": "An energy of solution is that of moving one atom from its own crystal (hcp Y, relaxed in each semilocal method on a dense mesh), or from the vacuum, to the lowest site found in a cell. Any electrons go to or from the middle of that method's gap. A real contact sets another Fermi level, and each eV higher adds the charge × 1 eV, so a negative energy needn't mean that the metal dissolves. A charge is the whole cell's, and needn't be the guest's oxidation state. Its images are corrected by Kumagai and Oba's scheme. Charges from 0 to +3 were tried. A learned potential relaxed over 100 starts in a cell, in its voids and its bonds, and at each charge r²SCAN relaxed the lowest few and some others. The guest replaces no atom, so a slow reaction with the film could end lower. A charge has values only if r²SCAN leaves no loose electron, hole or spin in the film in at least half of the cells, though the film's own bonds may take up or give a pair of electrons. A level under 0 or over the gap lies in a band. Two of the film's atoms count as bonded up to 0.33 Å over their covalent radii's sum, unless both are Si, Ge, B or P and they share two or more N, O or C neighbours. A bond is listed as broken or made only if their distance also changes by over 0.5 Å, and a metal's contacts with metals, Si or Ge aren't listed.", "stablest_charge_at_mid-gap": {"r²SCAN": "+1", "r²SCAN+rVV10": "+1", "PBEsol": "+1", "HSE06": "+1", "DD-PBE0": "+1"}, "its_mean_energy_of_solution_eV": {"from_its_crystal": {"r²SCAN": -1.63, "r²SCAN+rVV10": -1.77, "PBEsol": -1.47}, "from_the_free_atom": {"r²SCAN": -5.74, "r²SCAN+rVV10": -6.11, "PBEsol": -6.08, "HSE06": -5.66, "DD-PBE0": -5.77}}, "references'_moments_μB": {"the_free_atom": 1.0, "an_atom_of_its_crystal": {"r²SCAN": 0.7, "r²SCAN+rVV10": 0.6, "PBEsol": 0.0}}, "mean_charge_levels_over_the_valence_edge_eV": {"r²SCAN": {"+3/+1": 1.89, "+1/0": 3.68}, "r²SCAN+rVV10": {"+3/+1": 1.92, "+1/0": 3.64}, "PBEsol": {"+3/+1": 1.68, "+1/0": 3.52}, "HSE06": {"+3/+1": 2.41, "+1/0": 4.36}, "DD-PBE0": {"+3/+1": 3.54, "+1/0": 5.41}}, "methods_agree_on": {"the_stablest_charge": true, "the_sign_from_its_crystal": true, "the_sign_from_the_free_atom": true}, "by_charge": {"0": {"mean_from_its_crystal_eV": {"r²SCAN": -0.62, "r²SCAN+rVV10": -0.77, "PBEsol": -0.3}, "mean_from_the_free_atom_eV": {"r²SCAN": -4.73, "r²SCAN+rVV10": -5.11, "PBEsol": -4.91, "HSE06": -4.38, "DD-PBE0": -4.41}, "r²SCAN_lowest_sites": {"cell 1": {"from_its_crystal_eV": -0.45, "film's_bonds_changed": {"broken": {"Si–O": 2}, "made": {"Si–Si": 1}}, "neighbours_Å": "O 2.03, O 2.06, O 2.35", "guest's_Bader_charge_e": 1.65, "cell's_moment_μB": 1.0, "guest's_Hirshfeld_moment_μB": 0.72, "highest_filled_level": {"over_the_film's_valence_edge_eV": 4.49, "share_on_the_guest": 0.6}, "atoms_within_3.6_Å_of_the_guest_xyz": "O 1.24 0.70 1.45; O -1.46 -0.38 1.39; O -1.59 1.47 -0.92; Si -2.47 0.73 -2.12; O -1.48 -0.13 -3.01; Si 1.78 0.38 2.91; Si -1.95 2.90 -0.11; O -0.53 3.50 0.39; Si -2.27 -0.38 2.76"}, "cell 2": {"from_its_crystal_eV": -0.15, "film's_bonds_changed": {"broken": {"Si–C": 1, "Si–O": 1}}, "neighbours_Å": "O 1.99, O 2.27, O 2.39, O 2.40, C 2.55, O 2.56, O 2.62", "guest's_Bader_charge_e": 2.17, "cell's_moment_μB": 1.0, "guest's_Hirshfeld_moment_μB": 0.09, "highest_filled_level": {"over_the_film's_valence_edge_eV": 3.59, "share_on_the_guest": 0.04}, "atoms_within_3.6_Å_of_the_guest_xyz": "O 1.13 -1.59 0.37; O -0.90 1.19 1.71; O 1.48 1.63 0.92; O 1.33 1.29 -1.52; C -0.83 0.04 -2.41; O -1.66 -1.83 -0.67; O -2.07 1.53 -0.51; Si -1.59 2.34 0.79; Si 0.78 1.39 2.56; Si -1.08 -1.71 -2.36; Si 2.12 2.24 -0.44; Si 0.36 1.25 -2.89; Si -2.42 0.81 -1.97; O -0.41 3.35 0.33; O 3.41 -0.53 -0.16; Si 1.55 -3.11 0.32"}, "cell 3": {"from_its_crystal_eV": -1.25, "film's_bonds_changed": {"broken": {"Si–C": 2, "Si–O": 1}}, "neighbours_Å": "O 2.21, O 2.38, O 2.44, C 2.51, C 2.57, O 2.60, O 2.75", "guest's_Bader_charge_e": 2.2, "cell's_moment_μB": 1.0, "guest's_Hirshfeld_moment_μB": 0.01, "highest_filled_level": {"over_the_film's_valence_edge_eV": 2.56, "share_on_the_guest": 0.0}, "atoms_within_3.6_Å_of_the_guest_xyz": "O -0.65 -0.95 -1.89; O -0.78 -1.83 1.31; O 1.53 -0.46 1.85; C -2.42 0.16 0.64; C 0.11 2.26 1.21; O -1.34 1.92 -1.12; O 1.65 -2.20 -0.07; Si -2.60 0.78 -1.06; Si -2.45 -1.52 1.23; Si 2.08 -1.96 1.49; Si -1.18 3.00 0.16"}}}, "+1": {"mean_from_its_crystal_eV": {"r²SCAN": -1.63, "r²SCAN+rVV10": -1.77, "PBEsol": -1.47}, "mean_from_the_free_atom_eV": {"r²SCAN": -5.74, "r²SCAN+rVV10": -6.11, "PBEsol": -6.08, "HSE06": -5.66, "DD-PBE0": -5.77}, "r²SCAN_lowest_sites": {"cell 1": {"from_its_crystal_eV": -1.6, "charge_correction_in_that_eV": 0.5, "film's_bonds_changed": {"broken": {"Si–O": 2}, "made": {"Si–Si": 1}}, "neighbours_Å": "O 1.99, O 2.00, O 2.29", "guest's_Bader_charge_e": 2.26, "cell's_moment_μB": 0, "lowest_empty_level": {"over_the_film's_valence_edge_eV": 3.86, "share_on_the_guest": 0.62}, "atoms_within_3.6_Å_of_the_guest_xyz": "O 1.24 0.72 1.38; O -1.38 -0.39 1.38; O -1.48 1.49 -0.91; Si -2.38 0.77 -2.12; O -1.37 -0.09 -2.99; Si 1.83 0.43 2.86; Si -1.88 2.96 -0.12; Si -2.22 -0.34 2.77; O -0.45 3.52 0.39"}, "cell 2": {"from_its_crystal_eV": -0.86, "charge_correction_in_that_eV": 0.39, "film's_bonds_changed": {"broken": {"Si–O": 2}}, "neighbours_Å": "O 2.04, O 2.09, O 2.30, O 2.34, O 2.63", "guest's_Bader_charge_e": 2.29, "cell's_moment_μB": 0, "highest_filled_level": {"over_the_film's_valence_edge_eV": -0.47, "share_on_the_guest": 0.01}, "lowest_empty_level": {"over_the_film's_valence_edge_eV": 3.69, "share_on_the_guest": 0.01}, "atoms_within_3.6_Å_of_the_guest_xyz": "O -0.08 2.03 -0.16; O 0.99 -1.36 -1.23; O 1.83 0.01 1.40; O -1.59 -0.63 1.59; O -2.19 -1.32 -0.63; Si -2.37 -1.91 0.88; Si 0.57 -1.88 -2.67; Si 2.02 -1.05 2.67; O 2.98 1.85 -0.07; Si 0.41 3.43 -0.75"}, "cell 3": {"from_its_crystal_eV": -2.44, "charge_correction_in_that_eV": 0.46, "film's_bonds_changed": {"broken": {"Si–C": 2}}, "neighbours_Å": "O 2.33, O 2.37, C 2.40, C 2.46, O 2.57, O 2.74, O 2.85", "guest's_Bader_charge_e": 2.15, "cell's_moment_μB": 0, "highest_filled_level": {"over_the_film's_valence_edge_eV": -0.11, "share_on_the_guest": 0.1}, "atoms_within_3.6_Å_of_the_guest_xyz": "O 1.48 -0.56 1.72; O -0.84 -1.92 1.11; C 0.06 2.18 1.00; C -2.43 0.05 0.39; O -1.29 1.77 -1.35; O 1.55 -2.24 -0.27; O -1.64 -0.64 -2.24; Si -2.48 0.57 -1.34; Si -1.22 2.90 -0.08; Si -2.51 -1.62 1.00; Si 2.03 -2.06 1.29; Si -0.39 2.05 2.77; O 2.63 2.36 -0.30; Si 1.69 2.99 0.90"}}}, "+3": {"mean_from_its_crystal_eV": {"r²SCAN": -0.07, "r²SCAN+rVV10": -0.33, "PBEsol": -0.15}, "mean_from_the_free_atom_eV": {"r²SCAN": -4.18, "r²SCAN+rVV10": -4.66, "PBEsol": -4.76, "HSE06": -4.35, "DD-PBE0": -4.74}, "r²SCAN_lowest_sites": {"cell 1": {"from_its_crystal_eV": 0.29, "charge_correction_in_that_eV": 3.28, "film's_bonds_changed": "none", "neighbours_Å": "O 2.30, O 2.33, O 2.36, O 2.40, O 2.40, O 2.47, O 3.02, O 3.04", "guest's_Bader_charge_e": 2.39, "cell's_moment_μB": 0, "lowest_empty_level": {"over_the_film's_valence_edge_eV": 1.82, "share_on_the_guest": 0.7}, "atoms_within_3.6_Å_of_the_guest_xyz": "O 0.80 2.05 -0.69; O -2.08 -0.97 0.40; O 1.00 -2.12 0.31; O 1.89 -0.22 1.47; O -1.31 0.37 -1.98; O 1.92 0.01 -1.56; O -1.03 -2.57 -1.20; Si 1.57 1.54 -2.09; O -2.71 1.38 -0.10; Si 2.47 -1.77 1.05; Si 0.45 -3.10 -0.95; Si -2.15 -2.57 -0.03; Si -3.39 0.05 0.59; Si -2.56 1.56 -1.72"}, "cell 2": {"from_its_crystal_eV": 0.66, "charge_correction_in_that_eV": 2.78, "film's_bonds_changed": {"made": {"Si–O": 1}}, "neighbours_Å": "O 2.27, O 2.33, O 2.44, O 2.44, O 2.46, O 2.46, O 2.54, O 2.74, O 2.96", "guest's_Bader_charge_e": 2.33, "cell's_moment_μB": 0, "lowest_empty_level": {"over_the_film's_valence_edge_eV": 2.09, "share_on_the_guest": 0.65}, "atoms_within_3.6_Å_of_the_guest_xyz": "O 1.95 -0.68 0.93; O 0.16 -0.47 2.28; O -1.71 -1.74 0.00; O 0.40 0.34 -2.39; O -1.66 1.19 -1.37; O -2.22 0.41 0.97; O 1.20 -1.78 -1.35; O -0.89 2.55 0.45; O 2.58 1.46 -0.06; Si -2.36 1.80 0.06; Si -0.53 1.72 -2.44; Si 0.40 -1.29 -2.71; Si 1.47 -1.49 2.34; Si -2.80 -1.16 1.19; O -1.13 -1.82 -2.52; Si 3.14 0.50 1.16; O 0.28 2.93 -1.77; Si -2.04 -2.60 -1.41"}, "cell 3": {"from_its_crystal_eV": -1.15, "charge_correction_in_that_eV": 3.07, "film's_bonds_changed": {"broken": {"Si–O": 1}, "made": {"Si–O": 1}}, "neighbours_Å": "O 2.01, O 2.31, O 2.37, O 2.47, O 2.48, O 2.76, O 2.96", "guest's_Bader_charge_e": 2.34, "cell's_moment_μB": 0, "lowest_empty_level": {"over_the_film's_valence_edge_eV": 2.26, "share_on_the_guest": 0.58}, "atoms_within_3.6_Å_of_the_guest_xyz": "O -1.70 -1.06 -0.16; O 0.56 -1.89 1.19; O 0.36 2.29 0.48; O 0.43 -0.65 -2.34; O -1.24 1.03 -1.88; O -0.88 -0.28 2.60; O 1.70 0.90 2.24; O 1.23 -2.74 -1.06; Si -1.00 -0.13 -3.04; Si 1.82 2.29 1.38; Si -0.09 -1.75 2.73; Si 1.41 -1.99 -2.47; O 2.94 1.81 0.29; Si 1.45 -3.13 0.49; Si -3.14 -1.65 0.03"}}}}, "charges_with_no_value": {"+2": "In r²SCAN much of the spin lies in the film, away from the guest, in most or all of the cells."}, "run_times": ["the guest's starting places, by geometry alone, 3 runs: 32 to 48 s each on 4 vCPUs (Intel Xeon).", "relaxations with a learned potential, and not DFT, 24 runs (117 atoms): 5 to 31 s each on one shared H100.", "relaxations at each charge, in r²SCAN at the searches' cutoff, in our DFT code, 3 runs (117 atoms): 115 to 141 s each on one H100.", "single points in r²SCAN, then r²SCAN+rVV10, then PBEsol, with the search for lower states, in our DFT code, 12 runs (116 to 117 atoms): 46 to 237 s each on 8 vCPUs (AMD EPYC, AMD EPYC 9755, Intel Xeon).", "single points in HSE06, then DD-PBE0, with the search for lower states, in our DFT code, 3 runs (116 atoms): 15 to 24 s each on one H200.", "single points in HSE06, then DD-PBE0, with the search for lower states, in our DFT code, 9 runs (117 atoms): 15 to 42 s each on one H100.", "relaxations of the film with the guest taken out, in r²SCAN at the searches' cutoff, in our DFT code, 3 runs (116 atoms): 148 to 568 s each on 4 vCPUs (AMD EPYC 9755).", "single points in r²SCAN, with the search for lower states, in our DFT code (116 atoms): 280 s on 8 vCPUs (AMD EPYC 9755).", "the free atom in r²SCAN, in our DFT code (1 atoms): 145 s on 8 vCPUs (AMD EPYC).", "the free atom in r²SCAN+rVV10, in our DFT code (1 atoms): 207 s on 8 vCPUs (AMD EPYC).", "the free atom in PBEsol, in our DFT code (1 atoms): 84 s on 8 vCPUs (AMD EPYC).", "the free atom in HSE06, in our DFT code (1 atoms): 171 s on 8 vCPUs (AMD EPYC).", "the free atom in DD-PBE0, in our DFT code (1 atoms): 394 s on 8 vCPUs (Intel Xeon).", "the guest's own crystal, relaxed in r²SCAN, in our DFT code (2 atoms): 64 s on 8 vCPUs (AMD EPYC).", "the guest's own crystal, relaxed in r²SCAN+rVV10, in our DFT code (2 atoms): 63 s on 8 vCPUs (AMD EPYC).", "the guest's own crystal, relaxed in PBEsol, in our DFT code (2 atoms): 26 s on 8 vCPUs (AMD EPYC)."]}